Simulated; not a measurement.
{"formula": "K2InNpCl6", "space_group": "C2/m", "property": "effective masses", "method": {"name": "r²SCAN+rVV10 without spin–orbit coupling or phonons, as the bare bands' conductivity masses, averaged over each edge's carriers at 300 K", "program": "The DFT code and BoltzTraP2 26.3.1"}, "notes": ["A carrier's mass is the harmonic mean over directions.", "The distance to the next band is the least at one k-point, among the states within 0.1 eV of the edge.", "A density-of-states mass is that of one band with both spins which would hold as many carriers.", "The moments are held in their order, which a real crystal may have lost at 300 K. Another order, even of nearly the same energy, can halve or double a heavy mass.", "Values are capped at 50 mₑ. A heavier mass is only rough, and the interpolation's noise can make it far too light.", "In reality an actinide's 5f bands are much changed by spin–orbit coupling and by correlation, which are left out, so the figures for any edge that is made of them are only a rough guide.", "Coordinates of k are in the reciprocal axes of the conventional cell.", "The remaining notes are on the crystal's structure and ground state.", "A partly filled 5f shell has several states in r²SCAN, and a calculation can end in one that is up to 0.1 eV per atom above the lowest, with another gap and another ranking of the magnetic orders.", "The ground state's moments on neptunium are the spins alone, without the orbital moments that spin–orbit coupling brings. The real moments on neptunium, and their order, may be quite different, or they may vanish.", "r²SCAN puts the filled 5f levels of neptunium too high and the empty ones too low, so the real gap may be much wider than r²SCAN's, as it was by 1.5 to 2 eV in our tests of three dioxides.", "With spin–orbit coupling a gap in r²SCAN+rVV10 is usually too narrow, so it needn't be nearer the real one than the gap without.", "r²SCAN+rVV10 can choose the wrong magnetic order, or give one to a crystal that really has none."], "caution": "Some of these results are doubtful; see the notes after them.", "structure": {"cell": {"a": 13.214, "b": 7.65, "c": 7.818, "beta": 123.08}, "sites": [["K", "4i", 0.2483, 0, 0.7209], ["In", "2a", 0, 0, 0], ["Np", "2d", 0, 0.5, 0.5], ["Cl", "4i", 0.2756, 0, 0.1421], ["Cl", "8j", 0.0834, 0.2543, 0.353]], "relaxed_in": "r²SCAN+rVV10", "starting_structure": "a calculated one from the Alexandria database"}, "values": {"electron_mass_mₑ": "over 50", "electron_masses_by_direction_mₑ": {"at 2° from the normal to the bc plane": "over 50", "along b": "over 50", "at 2° from c": "over 50"}, "electron_density_of_states_mass_mₑ": 15, "effective_density_of_conduction_states_at_300_K_per_cm3": 1.5e+21, "conduction_bottom_at": "zone-boundary point k = (1, 0, 0)", "distance_to_the_next_conduction_band_of_its_spin_eV": 0.05, "distance_to_the_conduction_bottom_of_the_other_spin_eV": 0.76, "hole_mass_mₑ": 15, "hole_masses_by_direction_mₑ": {"at 5° from the normal to the bc plane": 5.8, "along b": "over 50", "at 5° from c": "over 50"}, "hole_density_of_states_mass_mₑ": 12, "effective_density_of_valence_states_at_300_K_per_cm3": 1e+21, "valence_top_at": "zone-boundary point k = (0.5, 0.5, 0)", "distance_to_the_next_valence_band_of_its_spin_eV": 0.09, "distance_to_the_valence_top_of_the_other_spin_eV": 1.21}, "ground_state": {"method": "r²SCAN+rVV10", "program": "dft", "energy_above_hull_meV_per_atom": 100, "magnetic_order": "ferromagnetic", "kind_of_order_is_decided_in_this_method": false}, "notes_on_the_results": {"notes": ["Electrons, whose edge lies at the zone-boundary point k = (1, 0, 0): 52 mₑ at 2° from the normal to the bc plane, 140 along b and 190 at 2° from c, with a harmonic mean of 95. Their density-of-states mass, that of one band with both spins which would hold as many carriers as all their valleys do, is 15.2 mₑ. At the edge's own wavevector, the next band of its spin lies 0.12 eV higher. Among the states within 0.1 eV of the edge, that vertical distance falls to about 0.05 eV. The other spin's edge lies about 0.76 eV higher.", "Holes, whose edge lies at the zone-boundary point k = (0.5, 0.5, 0): 5.78 mₑ at 5° from the normal to the bc plane, 82 along b and 120 at 5° from c, with a harmonic mean of 15.5. Their density-of-states mass, that of one band with both spins which would hold as many carriers as all their valleys do, is 11.8 mₑ. At the edge's own wavevector, the next band of its spin lies 0.16 eV lower. Among the states within 0.1 eV of the edge, that vertical distance falls to about 0.09 eV. The other spin's edge lies about 1.21 eV lower.", "The gap of these bands, 1.84 eV, is well under HSE06's, 3.67, so their edges may be other states than the real ones, or have other shapes.", "The remaining notes are on the crystal's structure and ground state.", "The magnetic order is undecided, since the lowest states are too close to rank with confidence."], "on_the_method": {"known_error": "We have no test on magnets or on bands as narrow as its electrons' and holes', whose masses depend strongly on the functional, and whose real carriers often hop as small polarons."}}, "run_times": {"this_property": ["r²SCAN+rVV10 single point with band energies, 4 runs (10 atoms, 128 k-points, spin-polarised): from 62 s (bands at 55 k-points) to 1.7 min (bands at 320 k-points) on 16 vCPUs (Intel Xeon), summing to 5.5 min.", "BoltzTraP2, band interpolation and Boltzmann transport (10 atoms, 7 bands, 299 irreducible k-points): 6 s on 4 vCPUs (AMD EPYC).", "Together these used 88 vCPU-minutes."]}}